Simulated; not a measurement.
{"formula": "CuCoS4", "space_group": "P2_1/c", "property": "relaxed structure and formation energy", "method": {"name": "r²SCAN", "program": "dft", "known_error": "On magnetic metals in our tests, it missed measured formation enthalpies by 0.08 eV per atom and volumes by 2% on average. Its competing phases and elements may have used any of our builds. Put on one zero, their energies agreed within 0.13 meV per atom in nine of ten, but about one magnetic run in fifty ended in another state."}, "notes": ["A learned potential took the relaxation's first steps, and DFT finished it. No distortion of lower symmetry was looked for, except any that an order of spins or orbitals brings, so the crystal may be unstable against one.", "The hull is built from a list of measured and predicted phases of these elements, in the same method. Most of those were relaxed by a learned potential and then loosely by DFT, which in a few left the potential's cell as it was.", "In our tests the cohesive energies of 22 transition metals missed by 0.4 eV per atom on average, and a compound carries its elements' errors in proportion.", "The states at the Fermi level are averaged over about 0.1 eV.", "A label such as S1 counts that element's sites, in the structure's order.", "Our list of phases has no other structure of this formula, so none was compared.", "The relaxed crystal is itself among the listed phases, one from the Materials Project.", "Without a U, r²SCAN can turn an insulating sulfide or selenide with moments into a metal, as r²SCAN did GaV₄S₈ in our tests, though most such metals had no gap in HSE06 either.", "r²SCAN can give a metal moments that are too large, or that the real one lacks, and can choose the wrong order."], "caution": "Some of these results are doubtful; see the notes after them.", "structure": {"cell": {"a": 5.747, "b": 5.586, "c": 5.602, "beta": 91.03}, "sites": [["Cu", "2a", 0, 0, 0], ["Co", "2d", 0.5, 0, 0.5], ["S", "4e", 0.1129, 0.0987, 0.3998], ["S", "4e", 0.4083, 0.6153, 0.3843]], "relaxed_in": "r²SCAN", "before_relaxation": {"source": "a calculated one from the Materials Project", "space_group": "P2_1/c", "cell": {"a": 5.762, "b": 5.581, "c": 5.585, "beta": 91.02}, "sites": [["Cu", "2a", 0, 0, 0], ["Co", "2d", 0.5, 0, 0.5], ["S", "4e", 0.1122, 0.0984, 0.4001], ["S", "4e", 0.4087, 0.6147, 0.3845]]}}, "values": {"formation_energy_eV_per_atom": -0.314, "energy_above_hull_meV_per_atom": 35, "cohesive_energy_eV_per_atom": 3.72, "band_gap_eV": 0.0, "states_at_fermi_level_per_eV_per_atom": 0.33, "unenhanced_sommerfeld_coefficient_mJ_per_K2_per_mol_of_atoms": 0.78, "density_g_per_cm3": 4.63, "volume_Å3_per_atom": 14.99, "magnetic_order": "ferromagnetic", "kind_of_order_is_decided_in_this_method": false, "net_moment_μB_per_formula_unit": 0.42, "dimensions_of_bonding": 3, "is_polar": false, "nearest_neighbours_Å": {"S–S": 2.05, "Co–S": 2.3, "Cu–S": 2.39}, "neighbours": {"Cu": "6 S (2 at 2.39, 2 at 2.40 and 2 at 2.53 Å) [CuS₆ octahedron, angles 86 to 94°]", "Co": "6 S (2 at 2.30, 2 at 2.32 and 2 at 2.35 Å) [CoS₆ octahedron, angles 87 to 93°]", "S1": "1 S at 2.05 Å, 1 Co at 2.35 Å and 2 Cu at 2.39 and 2.40 Å", "S2": "1 S at 2.10 Å, 2 Co at 2.30 and 2.32 Å and 1 Cu at 2.53 Å"}, "shortest_distances_of_other_pairs_Å": {"Cu–Cu": 3.96, "Co–Co": 3.96, "Cu–Co": 3.98}, "lowest_mixture_of_other_formulas": [{"formula": "CuCo2S4", "space_group": "Fd-3m", "share_of_atoms": 0.583, "formation_energy_eV_per_atom": -0.516, "structure_is_from": "the Materials Project"}, {"formula": "S", "share_of_atoms": 0.25}, {"formula": "CuS", "space_group": "R-3m", "share_of_atoms": 0.167, "formation_energy_eV_per_atom": -0.293, "structure_is_from": "our own calculations"}], "energy_above_that_mixture_meV_per_atom": 35}, "notes_on_the_results": {"notes": ["Through its 6 S, Cu shares corners with 4 Cu (Cu–S–Cu 111°) and 8 Co. Through its 6 S, Co shares corners with 8 Cu and 4 Co (Co–S–Co 118°).", "The formation energy is relative to fcc Cu, ferromagnetic fcc Co (lower in r²SCAN than its usual form) and orthorhombic S₈.", "The CuS in the mixture lies 8 meV per atom below a measured form, which is in space group P6_3/mmc (COD 9009723).", "The magnetic order is undecided, since the lowest states are too close to rank with confidence."]}, "run_times": {"relaxation_and_ground_state": ["The learned potential PET-OMat, first guess at the structure, which DFT may not use (12 atoms): 7 s on 4 vCPUs (Intel Xeon).", "r²SCAN single point, 17 runs: from 10 s (12 atoms, 250 k-points, light settings) to 3.7 min (24 atoms, 120 k-points, spin-polarised, light settings) on 4 vCPUs, summing to 22 min.", "r²SCAN single point, 6 runs (spin-polarised): from 15 s (12 atoms, 250 k-points, light settings) to 78 s (24 atoms, 288 k-points) on 16 vCPUs (AMD EPYC), summing to 4.5 min.", "r²SCAN relaxation (12 atoms, 250 k-points, spin-polarised, 6 steps): 78 s on 4 vCPUs (Intel Xeon 6975P-C).", "r²SCAN relaxation, 4 runs (spin-polarised): from 37 s (12 atoms, 224 k-points, 5 steps) to 1.9 min (24 atoms, 120 k-points, 8 steps) on 16 vCPUs, summing to 3.9 min.", "r²SCAN relaxation (24 atoms, 120 k-points, spin-polarised, 6 steps): 6 s on one H100 GPU.", "r²SCAN single point, 2 runs (24 atoms, spin-polarised, light settings): 32 s (5×5×5 k-mesh) and 34 s (128 k-points) on 16 vCPUs (Intel Xeon).", "r²SCAN relaxation (24 atoms, 120 k-points, spin-polarised, 7 steps): 99 s on one H100 GPU.", "r²SCAN single point with band energies (12 atoms, 576 k-points, bands at 353 k-points, spin-polarised): 49 s on 16 vCPUs (AMD EPYC).", "Together these used 4.3 vCPU-hours and 1.7 min of an H100."]}}